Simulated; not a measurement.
{"defect": "a vacancy of N", "place": "3.4 Å into the GaN from interface 2, GaN(1-100) under Si₃N₄", "stack": "Si₃N₄ on GaN(1-100)", "series": ["the N vacancy in a stack of Si₃N₄ on GaN(1-100), by its depth at interface 2, GaN(1-100) under Si₃N₄"], "model": "The clean cell has 298 atoms and is 12.7 × 10.4 Å in the plane. It repeats 13 Å of GaN and 11 Å of amorphous Si₃N₄, with no vacuum. In the plane the GaN has r²SCAN's lattice constant (a = 3.184 Å). The film is one small, fully bonded network of about 2.8 g/cm³, which stands in for the glass. 10% of its atoms are H, which its band edges and permittivity leave out. Each face has seven Ga–N and seven N–Si bonds to the film. In r²SCAN the highest filled level, which lies mostly on N in the film, is 0.8 eV over the channel's valence edge. One H bridges Ga and Si. The cell is one of 48 networks that were annealed by switching bonds under a model of springs, with 18 H atoms on chosen sorts of site. The learned potential PET-MAD relaxed the lowest, and r²SCAN chose among eight for a low energy, a clean gap, a small field in the channel and a usual density. The cell was aged until 47 anneals and pushes with PET-MAD proposed nothing that r²SCAN put 0.01 eV lower. r²SCAN then relaxed its atoms and its period. A real interface has many local structures, and this is only one.", "method": "Plane-wave PAW DFT in our DFT code, with waves that fade out about a cutoff of 510 eV and end at 561, the one k-point (¼, ¼, ¼) and 0.01 eV of Gaussian smearing. The meta-GGA r²SCAN and the screened hybrid HSE06 each relaxed all the atoms, at a fixed lattice. The learned potential PET-MAD, which knows no charge, relaxed 86 starts near this site and proposed 30 forms. Rough neutral single points, and then the relaxed states' orbitals, suggested which charges could be stable with the Fermi level between about 0.0 and 3.5 eV on HSE06's scale below. No charge past ±4 was tried, nor past ±2 in a cell that differs from the clean one only by an O atom or an added H. r²SCAN relaxed the likeliest forms, and some that were built by rule, with the charge +3, +2, +1, 0, −1, −2, −3 or −4. In each charge that it held, it also relaxed any new form among the lowest two that another learned potential found from those forms and 32 or more distortions. That search had two rounds, whose starts and forms are counted together, repeats included. The second had more and other distortions, and handed up to twice as many forms to r²SCAN. HSE06 relaxed the lowest of them and further starts, with the charge +2, +1, 0, −1 or −2. Each charge's lowest state was then solved again, in every functional, with a free spin and a search for lower electronic states. A charge counts only if it stays at the defect. Its periodic images are removed by this study's own solution of Komsa and Pasquarello's model, with a Gaussian charge and a fitted dipole between layers of calculated permittivity, lined up at the far atoms. As a check, HSE06 relaxed each state again in a cell of twice the area, without that search. A layer's band edges are calculated apart, in the same functional on a k-mesh, and lined up by the potential at its inner atoms. They are the bulk material's, and lack a thin layer's confinement, though a monolayer's are those of the lone sheet. A crystal's have r²SCAN's shift from spin–orbit coupling, which nothing else has, and a glass's lie in the tails of its bands. No energy has vibrations or temperature.", "known_errors": "Against 10 measured levels of dangling bonds at Si and SiC under SiO₂, HSE06 was 0.58 eV off on average (28% of the gap). That failed our check, as it did no better between like cases than predicting no change. On Si its +1/0 levels were on average 0.31 eV too low (28%), and its 0/−1 levels 0.13 eV too high (12%). On SiC those of a C adatom over a second-layer C, which may not be the measured centre, were 2.01 eV too high (62%). On the hollow site, which was tried afterwards, its +1/0 level was 0.43 eV too low (13%), and its 0/−1 level 0.92 eV too high (28%). Against 46 measured levels of main-group defects in bulk crystals, placed in the middle of such stacks' channels, HSE06 gave a value for 43, and was 0.13 eV off on average (7% of the gap). That missed our marks, but beat predicting no change between like cases. Against 24 measured levels of transition metals placed likewise, HSE06 was 0.18 eV off on average (13% of the gap). That passed our check. Against 9 measured levels in insulators, which are less surely assigned, HSE06 gave a value for 7, and was 0.54 eV off on average (8% of the insulator's calculated gap), mostly too low. That missed our marks, but beat predicting no change between like cases. Against 36 measured valence offsets at insulators, HSE06 was 0.73 eV off on average (36% of their size), mostly too low. That missed our marks, but beat predicting no change between like cases. HSE06's isotropic hyperfine couplings were a median of 22% from 9 measured ones. That missed our marks, but beat predicting no change between like cases. At the nitride's K centre (a dangling bond on Si with three N behind it), HSE06 had the neutral's spin on that Si, as measured, at 6 of 6 sites, and the measured negative U at 2 of 6 sites (with no value at 1). The mean of its two levels was 1.22 eV too low (27% of the gap). This is no independent check. A 4×4 k-mesh moved r²SCAN's formation energies of seven defects by up to 0.03 eV (about 1%) in a stack on Si that is 12 Å wide, and a Si vacancy's by 0.18 eV (about 5%) in one of 11 Å. The search for forms had one round unless the method says two, and it can miss a lower one, above all in a glass. After one round, a harder search put some charge over 0.1 eV lower in r²SCAN in 18 of 70 random defects, by 0.55 eV on average (19% of those formation energies) and up to 1.3. After two, a third round did so in 8 of 50 others, by 0.47 eV on average (23% of those formation energies) and up to 1.0. A state with fewer than two unpaired electrons had our DFT code's light search for lower electronic states, and its standard one lowered none of 180 such states. In 139 defects, VASP's r²SCAN levels on the same structures differed by 0.02 eV on average (0.8% of the first layer's HSE06 gap).", "notes": ["In HSE06 the valence band of amorphous Si₃N₄ reaches into the gap of GaN, to 0.99 eV, so a level or a Fermi level under that lies in that band."], "conventions": "Edges, levels and orbitals count from each functional's own valence edge of GaN, where that layer comes nearest to the defect. A formation energy has the Fermi level there, and exchanges atoms with N₂ molecules. Atoms keep their numbers in the clean stack. The near atoms' places count from the defect's centre, with z across the layers. Each is at its periodic image nearest that, so a bond may cross the cell's edge. An IAO charge is an atom's charge in our DFT code's intrinsic atomic orbitals. A distortion includes any shift of whole layers against each other, which so small a cell can exaggerate.", "the_site_in_the_clean_stack_in_HSE06": {"atoms": [{"atom": "N36", "bonds_angstrom": ["Ga 1.955", "Ga 1.959", "Ga 1.965", "Ga 1.969"], "bond_angles_degrees": [107.3, 107.7, 108.6, 109.8, 110.9, 112.5], "iao_charge": -0.85}], "distances_between_its_neighbours_angstrom": [3.16, 3.16, 3.18, 3.21, 3.24, 3.26]}, "band_edges_eV": {"HSE06": {"GaN": {"valence": 0.0, "conduction": 3.21}, "amorphous Si₃N₄": {"valence": 0.99, "conduction": 5.43}}, "HISS": {"GaN": {"valence": 0.0, "conduction": 4.06}, "amorphous Si₃N₄": {"valence": 0.92, "conduction": 6.2}}, "TASK": {"GaN": {"valence": 0.0, "conduction": 3.11}, "amorphous Si₃N₄": {"valence": 1.05, "conduction": 5.56}}, "r²SCAN": {"GaN": {"valence": 0.0, "conduction": 2.36}, "amorphous Si₃N₄": {"valence": 1.04, "conduction": 4.59}}, "G₀W₀ from HSE06, in the bulk crystal, on HSE06's scale, with no like correction to the defect's levels": {"known_error": "G₀W₀'s edges aren't shown to be better than the hybrids'. It has no vertex terms or vibrations, its gap of Si is 1.41 eV, or 26% over the 1.12 measured at room temperature, and a start from r²SCAN made seven crystals' gaps 6 to 15% narrower.", "GaN": {"valence": -0.8, "conduction": 3.11}}}, "lowest held charges as the Fermi level rises through the gap of GaN": {"HSE06": ["+1", "0", "−1"], "HISS": ["+1", "0", "−1"], "TASK": ["+1", "0", "−1"], "r²SCAN": ["+1", "0"]}, "charge_transition_levels": [{"charges": "+1/0", "eV": {"HSE06": 2.85, "HISS": 3.34, "TASK": 2.41, "r²SCAN": 2.19}, "against GaN": {"in the gap": ["HSE06", "HISS", "TASK", "r²SCAN"]}, "in_HSE06": {"both_charges_can_be_the_lowest": true, "mass_weighted_distortion_angstrom_root_u": 3.2, "from the edges of GaN, eV": {"over_valence": 2.85, "under_conduction": 0.36}, "from the edges of amorphous Si₃N₄, eV": {"over_valence": 1.86, "under_conduction": 2.58}, "at the fixed atoms of charge +1": {"vertical_level_eV": 3.59, "relaxation_energy_eV": 0.74}, "at the fixed atoms of charge 0": {"vertical_level_eV": 2.05, "relaxation_energy_eV": 0.8}, "eV in a cell of twice the area": 2.85}}, {"charges": "0/−1", "eV": {"HSE06": 2.96, "HISS": 3.44, "TASK": 2.52, "r²SCAN": 2.39}, "against GaN": {"in the gap": ["HSE06", "HISS", "TASK"], "over the conduction edge": ["r²SCAN"]}, "in_HSE06": {"both_charges_can_be_the_lowest": true, "mass_weighted_distortion_angstrom_root_u": 3.0, "from the edges of GaN, eV": {"over_valence": 2.96, "under_conduction": 0.25}, "from the edges of amorphous Si₃N₄, eV": {"over_valence": 1.98, "under_conduction": 2.47}, "at the fixed atoms of charge 0": {"vertical_level_eV": 3.7, "relaxation_energy_eV": 0.74}, "at the fixed atoms of charge −1": {"vertical_level_eV": 2.2, "relaxation_energy_eV": 0.76}, "eV in a cell of twice the area": 2.95}}], "U = E(q+1) + E(q−1) − 2E(q), in eV, by q": {"0": {"HSE06": 0.11, "HISS": 0.1, "TASK": 0.11, "r²SCAN": 0.2}}, "charge_states": [{"charge": "+1", "formation_energy_eV": {"HSE06": 1.14, "HISS": 1.15, "r²SCAN": 1.9}, "in_HSE06": {"net_spin_moment_mu_B": 0, "atoms": [{"atom": "Ga34", "bonds_angstrom": {"N55": 1.932, "N23": 1.94, "N50": 1.957}, "bond_angles_degrees": [109.4, 110.0, 111.9], "iao_charge": 0.66, "iao_charge_in_the_clean_stack": 0.84}, {"atom": "Ga57", "bonds_angstrom": {"N68": 1.925, "N43": 1.935, "N59": 1.942}, "bond_angles_degrees": [108.0, 110.7, 110.9], "iao_charge": 0.68, "iao_charge_in_the_clean_stack": 0.86}, {"atom": "Ga25", "bonds_angstrom": {"N2": 1.927, "N27": 1.933, "N7": 1.98}, "bond_angles_degrees": [109.9, 114.4, 116.4], "iao_charge": 0.75, "iao_charge_in_the_clean_stack": 0.86}, {"atom": "Ga51", "bonds_angstrom": {"N67": 1.919, "N35": 1.93, "N52": 1.934}, "bond_angles_degrees": [109.2, 111.6, 112.0], "iao_charge": 0.72, "iao_charge_in_the_clean_stack": 0.86}], "distances_across_the_defect_angstrom": {"Ga34–Ga57": 3.15, "Ga57–Ga51": 3.23, "Ga34–Ga25": 3.26, "Ga34–Ga51": 3.27, "Ga57–Ga25": 3.39, "Ga25–Ga51": 3.43}, "largest_move_of_a_host_atom_angstrom": {"within 5 Å": 0.13, "beyond": 0.07}, "localised_orbitals": [{"eV": -0.12, "spin": "both", "filling": 1.0, "share_on_the_near_atoms": 0.49, "largest_shares": {"Ga34": 0.08, "Ga57": 0.07, "Ga51": 0.07, "Ga25": 0.06}}, {"eV": 3.39, "spin": "both", "filling": 0.0, "share_on_the_near_atoms": 0.77, "largest_shares": {"Ga25": 0.19, "Ga51": 0.15, "Ga57": 0.08, "Ga34": 0.07}}, {"eV": 3.6, "spin": "both", "filling": 0.0, "share_on_the_near_atoms": 0.52, "largest_shares": {"Ga57": 0.12, "Ga34": 0.08, "Ga51": 0.06, "Ga25": 0.05}}, {"eV": 3.78, "spin": "both", "filling": 0.0, "share_on_the_near_atoms": 0.74, "largest_shares": {"Ga51": 0.14, "Ga34": 0.12, "Ga25": 0.11, "Ga57": 0.1}}], "included_correction_for_periodic_images_eV": 0.11, "near_atoms_angstrom": {"Ga34": [0.06, -1.94, 0.0], "Ga57": [1.58, 0.64, 1.01], "Ga51": [-1.66, 0.65, 1.02], "Ga25": [0.0, 0.64, -1.99], "N27": [-0.05, 2.55, -1.67], "N50": [-1.56, -2.55, 0.92], "N43": [3.14, 0.0, 0.06], "N23": [0.13, -2.55, -1.84], "N55": [1.62, -2.56, 0.96], "N59": [1.54, 2.58, 1.05], "N35": [-3.2, -0.01, 0.07], "N2": [-1.67, 0.06, -2.74], "N52": [-1.61, 2.59, 1.04], "Ga38": [-0.03, 3.23, 0.13], "N67": [-1.59, 0.0, 2.82], "N68": [1.57, 0.01, 2.83], "N7": [1.6, -0.05, -2.92]}}, "change of HSE06's formation energy in a cell of twice the area, eV": -0.01}, {"charge": "0", "formation_energy_eV": {"HSE06": 3.99, "HISS": 4.49, "r²SCAN": 4.09}, "in_HSE06": {"net_spin_moment_mu_B": 1, "atoms": [{"atom": "Ga34", "bonds_angstrom": {"N23": 1.954, "N55": 1.968, "N50": 2.001}, "bond_angles_degrees": [103.5, 109.3, 111.2], "iao_charge": 0.62, "iao_charge_in_the_clean_stack": 0.84}, {"atom": "Ga57", "bonds_angstrom": {"N68": 1.945, "N59": 1.957, "N43": 1.999}, "bond_angles_degrees": [106.6, 106.9, 108.8], "iao_charge": 0.63, "iao_charge_in_the_clean_stack": 0.86}, {"atom": "Ga25", "bonds_angstrom": {"N2": 1.965, "N27": 2.009, "N7": 2.029}, "bond_angles_degrees": [104.6, 110.6, 112.5], "iao_charge": 0.6, "iao_charge_in_the_clean_stack": 0.86}, {"atom": "Ga51", "bonds_angstrom": {"N67": 1.945, "N52": 1.958, "N35": 2.001}, "bond_angles_degrees": [106.8, 107.4, 109.6], "iao_charge": 0.63, "iao_charge_in_the_clean_stack": 0.86}], "distances_across_the_defect_angstrom": {"Ga34–Ga25": 2.93, "Ga57–Ga51": 2.97, "Ga34–Ga57": 3.11, "Ga34–Ga51": 3.21, "Ga57–Ga25": 3.27, "Ga25–Ga51": 3.3}, "largest_move_of_a_host_atom_angstrom": {"within 5 Å": 0.15, "beyond": 0.05}, "hirshfeld_spins": {"Ga25": 0.17, "Ga51": 0.15, "Ga57": 0.13, "Ga34": 0.1}, "hyperfine_couplings_MHz": [{"atom": "Ga25", "isotope": "Ga-69", "isotropic": 1197.0, "principal_values": [1154.1, 1157.1, 1279.8]}, {"atom": "Ga51", "isotope": "Ga-69", "isotropic": 822.3, "principal_values": [782.5, 785.7, 898.8]}, {"atom": "Ga57", "isotope": "Ga-69", "isotropic": 580.0, "principal_values": [549.5, 550.2, 640.2]}, {"atom": "Ga34", "isotope": "Ga-69", "isotropic": 381.7, "principal_values": [358.8, 363.4, 422.8]}], "localised_orbitals": [{"eV": 0.12, "spin": "down", "filling": 1.0, "share_on_the_near_atoms": 0.49, "largest_shares": {"Ga34": 0.07, "Ga57": 0.07, "Ga25": 0.07, "Ga51": 0.06}}, {"eV": 2.29, "spin": "up", "filling": 1.0, "share_on_the_near_atoms": 0.85, "largest_shares": {"Ga25": 0.16, "Ga51": 0.15, "Ga57": 0.12, "Ga34": 0.1}}, {"eV": 3.53, "spin": "down", "filling": 0.0, "share_on_the_near_atoms": 0.79, "largest_shares": {"Ga25": 0.15, "Ga51": 0.14, "Ga57": 0.12, "Ga34": 0.11}}, {"eV": 3.92, "spin": "up", "filling": 0.0, "share_on_the_near_atoms": 0.42, "largest_shares": {"Ga57": 0.07, "Ga51": 0.06, "Ga25": 0.05, "Ga34": 0.05}}, {"eV": 4.2, "spin": "up", "filling": 0.0, "share_on_the_near_atoms": 0.66, "largest_shares": {"Ga51": 0.12, "Ga57": 0.1, "Ga34": 0.09, "Ga25": 0.09}}], "included_correction_for_periodic_images_eV": 0.0, "near_atoms_angstrom": {"Ga34": [0.07, -1.87, -0.11], "Ga57": [1.45, 0.67, 1.05], "Ga25": [0.0, 0.48, -1.87], "Ga51": [-1.52, 0.67, 1.05], "N27": [-0.05, 2.47, -1.65], "N43": [3.08, 0.02, 0.09], "N50": [-1.53, -2.53, 0.9], "N55": [1.59, -2.54, 0.94], "N35": [-3.14, 0.01, 0.1], "Ga38": [-0.03, 3.22, 0.14], "N59": [1.56, 2.62, 1.06], "N2": [-1.69, 0.03, -2.77], "N23": [0.14, -2.63, -1.91], "N52": [-1.63, 2.63, 1.06], "N68": [1.58, 0.02, 2.88], "N67": [-1.6, 0.01, 2.88], "N7": [1.62, -0.08, -2.96]}}, "change of HSE06's formation energy in a cell of twice the area, eV": -0.01, "higher_forms_without_the_electronic_search": {"r²SCAN": [{"eV_higher": 0.34, "net_spin_moment_mu_B": 1}]}}, {"charge": "−1", "formation_energy_eV": {"HSE06": 6.96, "HISS": 7.94, "r²SCAN": 6.48}, "in_HSE06": {"net_spin_moment_mu_B": 0, "atoms": [{"atom": "Ga34", "bonds_angstrom": {"N23": 1.973, "N55": 2.015, "N50": 2.059, "Ga25": 2.664}, "bond_angles_degrees": [81.1, 98.0, 108.4, 110.4, 125.1, 130.1], "iao_charge": 0.55, "iao_charge_in_the_clean_stack": 0.84}, {"atom": "Ga57", "bonds_angstrom": {"N68": 1.97, "N59": 1.977, "N43": 2.094, "Ga51": 2.688}, "bond_angles_degrees": [97.4, 98.2, 102.1, 102.3, 109.2, 145.1], "iao_charge": 0.55, "iao_charge_in_the_clean_stack": 0.86}, {"atom": "Ga25", "bonds_angstrom": {"N2": 1.994, "N7": 2.066, "N27": 2.088, "Ga34": 2.664}, "bond_angles_degrees": [98.2, 100.8, 100.8, 106.1, 111.2, 138.7], "iao_charge": 0.52, "iao_charge_in_the_clean_stack": 0.86}, {"atom": "Ga51", "bonds_angstrom": {"N67": 1.971, "N52": 1.981, "N35": 2.097, "Ga57": 2.688}, "bond_angles_degrees": [96.9, 97.7, 102.1, 102.7, 109.7, 145.4], "iao_charge": 0.55, "iao_charge_in_the_clean_stack": 0.86}], "distances_across_the_defect_angstrom": {"Ga34–Ga25": 2.66, "Ga57–Ga51": 2.69, "Ga34–Ga57": 3.1, "Ga34–Ga51": 3.18, "Ga57–Ga25": 3.21, "Ga25–Ga51": 3.23}, "new_bonds_angstrom": {"Ga25–Ga34": 2.66, "Ga51–Ga57": 2.69}, "largest_move_of_a_host_atom_angstrom": {"within 5 Å": 0.3, "beyond": 0.11}, "localised_orbitals": [{"eV": 2.43, "spin": "both", "filling": 1.0, "share_on_the_near_atoms": 0.85, "largest_shares": {"Ga25": 0.14, "Ga51": 0.14, "Ga57": 0.13, "Ga34": 0.12}}, {"eV": 4.69, "spin": "both", "filling": 0.0, "share_on_the_near_atoms": 0.41, "largest_shares": {"Ga51": 0.08, "Ga57": 0.08, "Ga25": 0.04, "Ga34": 0.04}}, {"eV": 4.85, "spin": "both", "filling": 0.0, "share_on_the_near_atoms": 0.49, "largest_shares": {"Ga25": 0.09, "Ga34": 0.08, "Ga57": 0.06, "Ga51": 0.05}}], "included_correction_for_periodic_images_eV": 0.09, "near_atoms_angstrom": {"Ga34": [0.07, -1.81, -0.23], "Ga25": [-0.01, 0.34, -1.81], "Ga57": [1.32, 0.7, 1.1], "Ga51": [-1.37, 0.7, 1.09], "N27": [-0.04, 2.42, -1.63], "N43": [3.03, 0.03, 0.11], "N50": [-1.51, -2.52, 0.89], "N35": [-3.1, 0.02, 0.12], "N55": [1.57, -2.52, 0.92], "Ga38": [-0.03, 3.21, 0.15], "N2": [-1.71, 0.01, -2.79], "N59": [1.57, 2.66, 1.08], "N52": [-1.64, 2.67, 1.08], "N68": [1.59, 0.03, 2.93], "N67": [-1.61, 0.02, 2.93], "N23": [0.14, -2.72, -1.98], "N7": [1.63, -0.11, -2.98]}}, "change of HSE06's formation energy in a cell of twice the area, eV": -0.02, "higher_forms_without_the_electronic_search": {"r²SCAN": [{"eV_higher": 0.48, "net_spin_moment_mu_B": 0, "new_bonds_angstrom": {"Ga25–Ga57": 2.72, "Ga34–Ga51": 2.76}}, {"eV_higher": 0.6, "net_spin_moment_mu_B": 0, "new_bonds_angstrom": {"Ga25–Ga51": 2.64, "Ga34–Ga57": 2.65}, "broken_bonds_angstrom": {"N7–Ga25": 2.39}}]}}], "to_add_to_HSE06's_formation_energies_eV": {"with N from GaN that is in equilibrium with the element Ga": -1.12}, "HSE06's levels beyond that range, without the electronic search, eV": {"−1/−2": 4.25}, "charges_tried_and_not_held": {"HSE06": {"+2": "the charge or a change of bonds went elsewhere in the stack"}, "r²SCAN": {"+3": "a hole lay in the stack's own filled states, wholly or in part", "+2": "the charge or a change of bonds went elsewhere in the stack", "−4": "an electron lay in the stack's own empty states, wholly or in part"}}, "agreement_of_the_functionals": {"formation_energies_of_one_sign": "3 of 3"}, "run_times": ["r²SCAN relaxation in our DFT code (298 atoms): 88 s on 16 vCPUs (AMD EPYC).", "search of the defect's forms with the learned potential PET-MAD, 2 runs (297 atoms): 362 to 396 s each on 16 vCPUs (AMD EPYC, Intel Xeon).", "r²SCAN single point with a search for lower states in our DFT code (298 atoms): 146 s on 16 vCPUs (AMD EPYC).", "r²SCAN rough single points on the proposed forms in our DFT code, 8 runs (297 atoms): 135 to 313 s each on 16 vCPUs (AMD EPYC 9755, Intel Xeon 6975P-C, Intel Xeon Platinum 8488C).", "r²SCAN relaxation in our DFT code, 27 runs (297 atoms): 12 to 29 s each on one H100.", "relaxations with a learned potential, and not DFT, 6 runs (297 atoms): 7 to 14 s each on one shared H100.", "r²SCAN single point with a search for lower states in our DFT code, 3 runs (297 atoms): 13 to 17 s each on one H100.", "HSE06 relaxation in our DFT code (298 atoms): 22 s on one H200.", "HSE06 single point with a search for lower states in our DFT code (298 atoms): 43 s on one H200.", "HSE06 relaxation in our DFT code, 8 runs (297 to 595 atoms): 18 to 81 s each on one H100.", "HSE06 single point with a search for lower states in our DFT code, 7 runs (297 atoms): 41 to 55 s each on one H100.", "HISS single point with a search for lower states in our DFT code, 3 runs (297 atoms): 57 to 63 s each on one H100.", "HISS single point with a search for lower states in our DFT code (298 atoms): 59 s on one H200.", "TASK single point with a search for lower states in our DFT code, 3 runs (297 atoms): 13 to 20 s each on one H100.", "TASK single point with a search for lower states in our DFT code (298 atoms): 153 s on 16 vCPUs (AMD EPYC).", "HSE06 relaxation in our DFT code (596 atoms): 509 s on 60 vCPUs (AMD EPYC)."]}